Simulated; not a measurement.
{"formula": "SrLaAuTeSe2", "space_group": "Cmcm", "property": "lattice thermal conductivity", "of": {"temperature_K": 300}, "method": {"name": "harmonic phonons by finite displacements in r²SCAN+rVV10", "program": "Our DFT code for the forces and phonopy 4.13 for the interpolation, with our own scripts for the force constants and sums", "known_error": "In our tests of r²SCAN, 11 of 136 crystals with a measured structure had an imaginary mode, and in 7 crystals whose lowest mode was at 20i to 73i cm⁻¹, VASP's lay within 9 cm⁻¹ of it."}, "notes": ["Wavevectors q are in the reciprocal axes of the conventional cell. After ≡ comes the shortest equivalent one.", "The values leave out spin–orbit coupling.", "The remaining notes are on the crystal's structure and ground state.", "The gap in r²SCAN+rVV10 is typically 20 to 30% too narrow, by our tests."], "values": {"conductivity_W_per_m_K": null}, "structure": {"cell": {"a": 4.269, "b": 14.288, "c": 11.54}, "sites": [["Sr", "4c", 0, 0.2205, 0.25], ["La", "4a", 0, 0, 0], ["Au", "4c", 0, 0.5254, 0.25], ["Te", "4c", 0, 0.8995, 0.25], ["Se", "8f", 0, 0.361, 0.5709]], "relaxed_in": "r²SCAN+rVV10", "starting_structure": "a calculated one from the Open Quantum Materials Database"}, "ground_state": {"method": "r²SCAN+rVV10", "program": "our DFT code", "energy_above_hull_meV_per_atom": 104, "magnetic_order": "none"}, "notes_on_the_results": {"notes": ["No conductivity was calculated, since the Boltzmann equation needs every phonon to be real.", "There are imaginary modes at 1 of the 6 wavevectors that were calculated. The lowest calculated mode is 18i cm⁻¹ at the zone-boundary point q = (1, 0, 0) ≡ (0, 1, 0). It has 24% of its kinetic energy on Se, 23% on La, 23% on Sr, 18% on Te and 13% on Au, and moves the atoms mostly along c. Sr moves furthest. So the crystal would probably distort at 0 K, unless zero-point motion prevents it. Heat can make such a structure stable, which harmonic phonons can't show."]}, "run_times": {"this_property": ["Our DFT code, r²SCAN+rVV10 single point (12 atoms, 96 k-points): 30 s on 4 vCPUs (AMD EPYC).", "Our DFT code, r²SCAN+rVV10 single point, 55 runs: from 13 s (12 atoms, 96 k-points) to 2.3 min (24 atoms, 48 k-points) on 16 vCPUs, summing to 39 min.", "Our DFT code, r²SCAN DFPT permittivity and Born charges with their ground state (12 atoms, 80 k-points, 240-point k-mesh for the density and further k-points of its own for the field's response): 1.7 min on 16 vCPUs (AMD EPYC).", "phonopy, phonon spectrum and thermal properties from given force constants (12 atoms): 3 s on 4 vCPUs (AMD EPYC).", "phonopy, phonon density of states from given force constants (12 atoms): 2 s on 4 vCPUs (AMD EPYC).", "Together these used 11 vCPU-hours."]}}